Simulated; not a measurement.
{"formula": "Re", "space_group": "P6_3/mmc", "property": "relaxed structure and ground state", "method": {"name": "revPBE", "program": "dft", "in_general": "The crystal is relaxed with density functional theory in a plane-wave PAW code, using revPBE, a GGA functional, with spin. DFT starts from a learned potential's guess (PET-MAD or PET-OMat) where that lies near the starting structure, and from the starting structure too where the guess goes far. A few collinear magnetic orders are tried wherever a moment survives, and the relaxation keeps the starting symmetry unless such an order lowers it. All this is at 0 K, for perfectly ordered crystals, without zero-point energy, spin–orbit coupling, a Hubbard U or long-range dispersion forces."}, "values": {"volume_Å3_per_atom": 15.06, "density_g_per_cm3": 20.53, "formation_energy_eV_per_atom": 0.0, "band_gap_eV": 0.0, "magnetic_order": "none"}, "structure": {"cell": {"a": 2.782, "c": 4.496}, "sites": [["Re", "2c", "1/3", "2/3", 0.25]], "relaxed_in": "revPBE", "starting_structure": "a measured one from the Crystallography Open Database", "before_relaxation": {"space_group": "P6_3/mmc", "cell": {"a": 2.761, "c": 4.458}, "sites": [["Re", "2c", "1/3", "2/3", 0.25]]}}, "measured": ["Measured at an unlisted temperature: a = 2.761 Å and c = 4.458 Å (Wyckoff, Crystal Structures, volume 1, 1963; COD 9008512). The relaxed volume is 2.4% larger."], "notes_on_the_results": {"notes": ["Relaxed Re: space group P6_3/mmc, 2 atoms in the primitive cell, 15.06 Å³ per atom, 20.53 g/cm³", "Neighbours: Re has 12 Re (6 at 2.76 and 6 at 2.78 Å) [anticuboctahedron].", "Formation energy: 0.000 eV per atom, from hcp Re (space group P6_3/mmc).", "Magnetism: no moments. No lower state came from starting with parallel spins.", "Band gap (revPBE): none, so it is a metal. The density of states at the Fermi level, averaged over about 0.1 eV, is 0.79 per eV per atom."]}, "run_times": {"this_calculation": ["revPBE single point, 3 runs (2 atoms): from 1 s (2,250 k-points, light settings) to 4 s (2,250 k-points, spin-polarised, light settings) on 4 vCPUs (AMD EPYC), summing to 7 s.", "revPBE relaxation, 2 runs (2 atoms): 10 s (3,564 k-points, 6 steps) and 19 s (8,640 k-points, 5 steps) on 4 vCPUs (AMD EPYC).", "revPBE single point with band energies (2 atoms, 1,764 k-points, bands at 502 k-points): 3 s on 4 vCPUs (AMD EPYC).", "Together these used 2.6 vCPU-minutes."]}}